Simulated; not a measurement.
{"formula": "La4BiTeSe2", "space_group": "P2/m", "property": "Bader charges", "method": {"name": "r²SCAN+rVV10, with Bader's analysis of the density", "program": "our DFT code", "known_error": "In our tests on over 100 crystals, our DFT code's and VASP's mean charges of an element differed by 0.01 e in the median, and by about 0.3 e at most, in perchlorates, where our DFT code's match a calculation with all the electrons."}, "notes": ["A Bader charge is not an oxidation state: in a salt it's usually smaller, and in an alloy it also counts how the atoms share the space.", "Our own script averages the atoms' charges, and gives any maximum of the density on a bond between two like atoms of a non-metal or metalloid to those atoms.", "Electrons between the atoms, as in an electride, count as an atom's unless the density has a maximum there.", "The values leave out spin–orbit coupling."], "values": {"mean_charges_e": {"La": 1.53, "Bi": -1.6, "Te": -1.4, "Se": -1.55}, "mean_basin_volumes_Å3": {"La": 24.3, "Bi": 44.6, "Te": 42.2, "Se": 33.8}}, "structure": {"cell": {"a": 7.707, "b": 4.451, "c": 7.77, "beta": 109.27}, "sites": [["La", "2m", 0.2413, 0, 0.7264], ["La", "2n", 0.2572, 0.5, 0.2728], ["Bi", "1a", 0, 0, 0], ["Te", "1e", 0.5, 0.5, 0], ["Se", "1f", 0, 0.5, 0.5], ["Se", "1g", 0.5, 0, 0.5]], "relaxed_in": "r²SCAN+rVV10", "starting_structure": "a calculated one from the Alexandria database"}, "ground_state": {"method": "r²SCAN+rVV10", "program": "our DFT code", "energy_above_hull_meV_per_atom": 20, "magnetic_order": "none"}, "run_times": {"this_property": ["Our DFT code, r²SCAN+rVV10 single point with Bader charges (8 atoms, 336 k-points): 21 s on 16 vCPUs (AMD EPYC)."]}}